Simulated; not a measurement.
{"formula": "Y6IrSb2", "space_group": "P-62m", "property": "magnetic ground state among collinear orders", "method": {"name": "r²SCAN+rVV10", "program": "dft", "known_error": "On metals with no moment on V to Ni or in an f shell in our tests, it told rightly whether a magnet has a net moment or is an antiferromagnet in 4 of 7, gave moments to 7 of 18 that have no magnetic order, and made weak magnets' moments several times too large. Its competing phases and elements may have used any of our builds. Put on one zero, their energies agreed within 0.13 meV per atom in nine of ten, but about one magnetic run in fifty ended in another state."}, "notes": ["The moments are spins alone, and a site's is that within a sphere whose radius is about 0.4 of its atom's shortest bond.", "A label such as Y1 counts that element's sites, in the structure's order.", "The values with spin–orbit coupling rest on a further run, with no atom moved and the spins started along c. All the others leave it out.", "The polarisation is averaged over about 0.1 eV.", "r²SCAN+rVV10 can give a metal moments that are too large, or that the real one lacks, and can choose the wrong order."], "caution": "Some of these results are doubtful; see the notes after them.", "values": {"magnetic_order": "ferromagnetic", "kind_of_order_is_decided_in_this_method": true, "net_moment_μB_per_formula_unit": 3.37, "magnetisation_T": 0.16, "site_moments_μB": {"Y1": 0.32, "Y2": 0.15, "Ir": 0.11}, "spin_polarisation_at_fermi_level_percent": 18, "with_spin_orbit": {"sizes_of_spin_moments_μB": {"Y": {"from": 0.15, "to": 0.31}}, "net_spin_moment_μB_per_formula_unit": 3.35}, "without_it_on_the_same_k_points": {"sizes_of_spin_moments_μB": {"Y": {"from": 0.15, "to": 0.31}}, "net_spin_moment_μB_per_formula_unit": 3.34}, "list_of_orders": [{"order": "parallel spins", "energy_meV_per_magnetic_atom": 0}, {"order": "parallel spins (0.3 μB on only 1/3 of the Y)", "energy_meV_per_magnetic_atom": 15.9}, {"order": "spins opposed in none of the Y1–Y1 pairs at 4.15 Å and 1/3 at 4.36 Å", "energy_meV_per_magnetic_atom": 17.8}, {"order": "another order (0.3 μB on only 1/6 of the Y)", "energy_meV_per_magnetic_atom": 37}]}, "structure": {"cell": {"a": 8.234, "c": 4.145}, "sites": [["Y", "3f", 0.3994, 0, 0], ["Y", "3g", 0.7591, 0, 0.5], ["Ir", "1a", 0, 0, 0], ["Sb", "2d", "1/3", "2/3", 0.5]], "relaxed_in": "r²SCAN+rVV10", "starting_structure": "a calculated one from the Open Quantum Materials Database"}, "ground_state": {"method": "r²SCAN+rVV10", "program": "dft", "energy_above_hull_meV_per_atom": 19}, "notes_on_the_results": {"notes": ["By their coarse meshes of k-points, the list's energies can be several meV off.", "This is the lowest state found from nine collinear starts. The list's distances and energies, per magnetic atom, are from rougher runs with fewer k-points, on the structure relaxed from parallel spins. With the two compared states relaxed and with the full k-points, the best other state lies 13.6 meV per magnetic atom higher. Most of the moment lies outside the spheres of the atoms that count as magnetic, so these energies aren't couplings between those atoms' spins. The list leaves out further states, from +52 up. The atoms that count as magnetic here are half of the Y."]}}